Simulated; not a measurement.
{"formula": "PbLa3O6", "space_group": "R-3", "property": "spin–orbit splittings at the band edges", "method": {"name": "r²SCAN with spin–orbit coupling", "program": "dft", "known_error": "In our tests on 11 semiconductors with no atom heavier than tellurium, r²SCAN's split-off energies were typically 5% under the measured ones (in Carrier and Wei, arXiv:cond-mat/0403409), while its gaps are usually too narrow, and its spin splittings have had only one test against measurement (Sakano et al., arXiv:1205.3005)."}, "notes": ["The bands, and so the gap, were made self-consistent with spin–orbit coupling, with no atom moved.", "The crystal has an inversion, which with time reversal keeps every level twofold, so no band's spins are split.", "Coordinates of k are in the reciprocal axes of the conventional cell.", "The remaining notes are on the crystal's structure and ground state.", "The gap in r²SCAN is typically 20 to 30% too narrow, by our tests."], "structure": {"cell": {"a": 10.387, "c": 11.574}, "sites": [["Pb", "3a", 0, 0, 0], ["Pb", "3b", 0, 0, 0.5], ["La", "18f", 0.0403, 0.2673, 0.2042], ["O", "18f", 0.0288, 0.1808, 0.8836], ["O", "18f", 0.0354, 0.2384, 0.4054]], "relaxed_in": "r²SCAN", "starting_structure": "a calculated one from the Alexandria database"}, "values": {"r²SCAN_gap_without_the_coupling_eV": 2.23, "r²SCAN_gap_with_the_coupling_eV": 2.23, "valence_top_at": "near k = (0.04, 0.67, 0.5)", "conduction_bottom_at": "Γ", "valence_spin_splitting_meV": 0, "valence_spin_splitting_coefficient_α_eV_Å": 0, "conduction_spin_splitting_meV": 0, "conduction_spin_splitting_coefficient_α_eV_Å": 0}, "ground_state": {"method": "r²SCAN", "program": "dft", "energy_above_hull_meV_per_atom": 45, "magnetic_order": "none"}, "notes_on_the_results": {"notes": ["Without the coupling, neither edge is a threefold level that lies clear of the other bands, so no split-off energy is given."]}, "run_times": {"this_property": ["r²SCAN+SOC single point with band energies (20 atoms, 32 k-points, with a search for the band edges over many further k-points): 23 s on 16 vCPUs (Intel Xeon)."]}}